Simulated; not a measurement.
{"formula": "C18H15Cl3CoN2", "space_group": "P-1", "property": "magnetic ground state among collinear orders", "method": {"name": "r²SCAN+rVV10", "program": "dft", "known_error": "On insulators without a U in our tests, it told rightly whether a magnet has a net moment or is an antiferromagnet in 124 of 135, missed measured ordered moments by 0.4 μB on average, and gave an order to 9 of 22 that really have none. Its competing phases and elements may have used any of our builds. Put on one zero, their energies agreed within 0.13 meV per atom in nine of ten, but about one magnetic run in fifty ended in another state."}, "notes": ["The moments are spins alone, and a site's is that within a sphere whose radius is about 0.4 of its atom's shortest bond.", "A label such as Cl1 counts that element's sites, in the structure's order.", "Without a U, the gap in r²SCAN+rVV10 of a compound with moments on an open d shell can be several times too narrow."], "caution": "Some of these results are doubtful; see the notes after them.", "values": {"magnetic_order": "antiferromagnetic", "kind_of_order_is_decided_in_this_method": true, "net_moment_μB_per_formula_unit": 0.0, "site_moments_μB": {"Co": [2.4, -2.4], "Cl1": [0.06, -0.06], "Cl2": [0.07, -0.07], "Cl3": [0.07, -0.07]}, "list_of_orders": [{"order": "spins opposed in all of the Co–Co pairs at 6.24 Å, none at 7.46 Å, all at 8.06 Å and none at 8.28 Å", "energy_meV_per_magnetic_atom": -0.7}, {"order": "spins opposed in all of the Co–Co pairs at 6.24 Å, none at 7.46 Å, all at 8.06 Å and all at 8.28 Å", "energy_meV_per_magnetic_atom": -0.7}, {"order": "the ground state's order (spins opposed in all of the Co–Co pairs at 6.24 Å, all at 7.46 Å, all at 8.06 Å and all at 8.28 Å)", "energy_meV_per_magnetic_atom": -0.7}, {"order": "spins opposed in all of the Co–Co pairs at 6.24 Å, all at 7.46 Å, all at 8.06 Å and none at 8.28 Å", "energy_meV_per_magnetic_atom": -0.7}, {"order": "parallel spins", "energy_meV_per_magnetic_atom": 0}]}, "structure": {"cell": {"a": 8.06, "b": 9.385, "c": 11.631, "alpha": 100.02, "beta": 94.71, "gamma": 106.3}, "sites": [["N", "2i", 0.0492, 0.2598, 0.0653], ["N", "2i", 0.3608, 0.5002, 0.2985], ["H", "2i", -0.0027, 0.3378, 0.0372], ["H", "2i", 0.0159, 0.1309, 0.7445], ["H", "2i", 0.0268, 0.1318, 0.5535], ["H", "2i", 0.0454, 0.4764, 0.3525], ["H", "2i", 0.11, 0.6972, 0.5266], ["H", "2i", 0.2531, -0.0229, 0.1739], ["H", "2i", 0.2725, 0.3463, 0.9948], ["H", "2i", 0.2691, 0.755, 0.8867], ["H", "2i", 0.2582, 0.5792, 0.6937], ["H", "2i", 0.3175, 0.1288, 0.7111], ["H", "2i", 0.329, 0.1342, 0.5167], ["H", "2i", 0.4156, 0.1643, 0.06], ["H", "2i", 0.4403, 0.9433, 0.7793], ["H", "2i", 0.4094, 0.7604, 0.5699], ["H", "2i", 0.4171, 0.4229, 0.7759], ["Co", "2i", 0.2617, 0.6486, 0.231], ["C", "2i", 0.0272, 0.0556, 0.1662], ["C", "2i", 0.0207, 0.3053, 0.4559], ["C", "2i", 0.0476, 0.8389, 0.8743], ["C", "2i", 0.0727, 0.0492, 0.7736], ["C", "2i", 0.0996, 0.2077, 0.5025], ["C", "2i", 0.1067, 0.4022, 0.3893], ["C", "2i", 0.1965, 0.0581, 0.1428], ["C", "2i", 0.2089, 0.2621, 0.0429], ["C", "2i", 0.2162, 0.837, 0.8544], ["C", "2i", 0.2384, 0.0479, 0.7557], ["C", "2i", 0.2654, 0.2088, 0.4826], ["C", "2i", 0.2764, 0.4049, 0.3666], ["C", "2i", 0.2868, 0.1607, 0.0815], ["C", "2i", 0.3094, 0.9414, 0.7958], ["C", "2i", 0.3576, 0.3074, 0.4147], ["C", "2i", 0.3895, 0.589, 0.6743], ["C", "2i", 0.4716, 0.6869, 0.6073], ["C", "2i", 0.4783, 0.4982, 0.7203], ["Cl", "2i", 0.0276, 0.4249, 0.835], ["Cl", "2i", 0.3323, 0.8622, 0.3677], ["Cl", "2i", 0.392, 0.675, 0.0699]], "relaxed_in": "r²SCAN+rVV10", "starting_structure": "a measured one from the Crystallography Open Database"}, "ground_state": {"method": "r²SCAN+rVV10", "program": "dft", "energy_above_hull_meV_per_atom": 171}, "notes_on_the_results": {"notes": ["By their coarse meshes of k-points, the list's energies can be several meV off.", "The lowest orders that were compared lie within 1 meV per magnetic atom of each other, so in this method the crystal would order only below about 10 K, if at all, unless other pairs of spins couple more strongly.", "Its volume ends 7% smaller than in the measured structure from which it began. The calculation leaves out thermal and zero-point expansion.", "Spins are opposed in all of the Co–Co pairs at 6.24 Å and in all at 7.46 Å. The spins form alternating (001) layers, 5.2 to 6.1 Å apart. With its spins parallel, the net moment is 3.00 μB per formula unit, which counts the spin outside the spheres too.", "This is the lowest state found from 17 collinear starts. The list's distances and energies, per Co, are from rougher runs with fewer k-points, on the structure relaxed from parallel spins. With the full k-points, and relaxed only where that promised a gain, this state lies 0.7 meV per Co below parallel spins. Relaxing this order promised next to no gain, so its structure is the one to which the parallel start relaxed. The list leaves out further states, from −0.4 up."]}}